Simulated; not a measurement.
{"fragment": "AlClI", "formula": "AlClI", "face": "θ-CuAl₂(001)", "about": "Part of a network of reactions for the thermal atomic layer deposition of CuAl2 on itself. The slab was cut from the crystal at rev-vdW-DF2's lattice (a = 6.044, c = 4.870 Å), and is 7.1 Å thick, with its lowest 55% of atoms held and Al outermost. In rev-vdW-DF2 it had the lowest surface energy of 29 endings of 9 low-index faces that aren't polar, each in its smallest cell, at chemical potentials midway between those of the film's equilibria with its two neighbouring solids. In rev-vdW-DF2's tests of this slab with Cl, CO and an adatom, a finer k-mesh than the energies' moved an energy of adsorption by up to 0.07 eV (5.8%), a wider cell (where the site was the same) by 0.02 eV (1.8%), and more held layers by 0.10 eV (8.0%), where the percentages are of those energies' mean size. The film is taken to be this form of the crystal, though it may grow in another, or be amorphous.", "method": "Plane-wave PAW DFT. rev-vdW-DF2 made the structures and vibrations, from starts that learned potentials proposed, and r²SCAN+rVV10, optB88-vdW and RPBE are single points on those structures. optB88-vdW is close kin to rev-vdW-DF2, so their agreement shows little, and RPBE has no dispersion, so it binds large fragments too weakly. A star marks what is adsorbed. Each fragment is alone in its cell on a clean face, where a film that grows is crowded and rough. Energies are electronic, with no zero-point energy unless they say so. The slab is Al64Cu24, with its lowest 48 atoms held, in a cell of 1.46 nm² by 25 Å, with a dipole correction. Its k-mesh is 3×3 for structures and 3×3 for energies, which are extrapolated from a Gaussian smearing of 0.2 eV. Each energy had a search for lower electronic states. rev-vdW-DF2's also tested for a magnet, and the other methods have spin only where it found one. Free molecules and solids were relaxed in rev-vdW-DF2 too, in cells and meshes of their own, and each method has one cutoff for them and the slab. Atoms count as bonded within 1.22 times the sum of their covalent radii plus 0.1 Å, and hollows of different stacking aren't told apart. Wavenumbers are with the slab held still, so by the reduced mass the stretch of a bond to one of its atoms is too low, by up to about half where that atom is much the lighter.", "search": "The learned potential PET-MAD relaxed 112 starts, which were made by docking it at random sites. It then tried 64 changes to the lowest. Another learned potential relaxed 144 more starts. DFT relaxed 5 of the proposed structures.", "known_errors": ["Against 9 binding energies of H, O and small molecules on Ru, Rh and Ir, derived from measurements, the mean absolute error was 0.33 eV (29% of the mean size) in rev-vdW-DF2, 0.49 (43%) in r²SCAN+rVV10, 0.33 (29%) in optB88-vdW and 0.29 (25%) in RPBE. In rev-vdW-DF2, all of them were too strong. RPBE's error is mostly that of NH₃ and two alkanes, which it binds too weakly or not at all. In rev-vdW-DF2, 7 differences between them of over 0.2 eV (0.61 on average) were 25% off, and 100% had the right sign. So rev-vdW-DF2 missed our pass mark (0.2 eV and 25%, with differences under 50% off and 85% right in sign). Trends between faces are barely tested. No measured case had a halogen, a precursor or a large ligand, or was on Mo or a compound.", "In all 26 whole reactions that were checked against tabulated enthalpies (of metal halides, carbonyls and RuO₄), all four methods put the way from the gaseous precursor to the film too far uphill, by a mean 1.6 to 1.9 eV a molecule (47% to 57% of the mean size). Their spread doesn't show this error, and how it's shared among the steps is unknown.", "A random 75 early fragments were searched again, about three times as hard and from another seed. In rev-vdW-DF2 that found a state over 0.1 eV lower (3% of a mean formation energy) in 6 of them, by at most 0.8 eV. The larger ones among them had had about 50 to 65 starts on PET-MAD, where later ones have 112."], "first_starts_that_became_something_else_on_PET-MAD": {"AlCl* + I*": 3, "AlI* + Cl*": 2}, "formation_energy_eV": {"reaction": "Al(solid) + HCl(g) + HI(g) → AlClI* + H2(g)", "rev-vdW-DF2": -3.18, "r²SCAN+rVV10": -3.25, "optB88-vdW": -3.48, "RPBE": -2.64, "range": "0.84 eV, 27% of their mean size (0.30 eV without RPBE)", "signs": "agree"}, "in_rev-vdW-DF2": {"bonded": "Al to 2 Al; I to 1 Al", "bonds_to_the_slab_Å": {"Al1–Al(s)": [2.58, 2.58], "I3–Al(s)": [2.82]}, "own_bonds_Å": {"Al1–Cl2": 2.14, "Al1–I3": 2.7}, "bader_charge_e": "not given, as its basins were doubtful", "work_function_eV": {"clean": 4.06, "with_it": 4.62}, "largest_move_of_a_slab_atom_Å": 0.63, "wavenumbers_cm-1": "32 36 50 65 76 144 215 251 484", "poses_and_their_eV_above_it_on_the_structures_mesh": [["Al to 2 Al; I to 1 Al", 0.0], ["Al to 2 Al; Cl to 1 Al", 0.03], ["Al to 2 Al; Cl to 1 Al; I to 1 Al", 0.03]], "structure_Å": "Al1 0.00 0.00 2.13; Cl2 1.01 1.01 3.73; I3 -1.81 -1.81 2.99; Al(s) 1.25 -1.35 0.32; Al(s) -1.35 1.25 0.32; Al(s) -2.15 -2.15 0.21"}, "run_times": ["a search for a fragment's poses with the learned potential PET-MAD (91 atoms): 579 s on 16 vCPUs (AMD EPYC).", "relaxations with a learned potential, and not DFT (91 atoms): 6 s on one shared H100.", "rev-vdW-DF2 relaxation of a slab, 6 runs (88 to 91 atoms): 45 to 149 s each on 16 vCPUs (AMD EPYC).", "rev-vdW-DF2 single point on a slab, with a search for lower electronic states, 4 runs (88 to 91 atoms): 29 to 290 s each on 16 vCPUs (AMD EPYC).", "r²SCAN+rVV10 single point on a slab, with a search for lower electronic states, 2 runs (88 to 91 atoms): 112 to 148 s each on 16 vCPUs (AMD EPYC).", "optB88-vdW single point on a slab, with a search for lower electronic states, 2 runs (88 to 91 atoms): 32 to 63 s each on 16 vCPUs (AMD EPYC).", "RPBE single point on a slab, with a search for lower electronic states, 2 runs (88 to 91 atoms): 34 to 48 s each on 16 vCPUs (AMD EPYC).", "rev-vdW-DF2 force constants of an adsorbate by finite differences in the DFT code (91 atoms): 572 s on 16 vCPUs (AMD EPYC)."]}